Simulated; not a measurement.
{"material": "amorphous Sb₁₅Te₈₅", "family": "selector and phase-change alloys", "design": {"base": "Te", "second": "Sb", "second_percent": 15, "third": null, "third_percent": 0, "fourth": null, "fourth_percent": 0}, "nominal_atomic_percent": {"Sb": 15.0, "Te": 85.0}, "method": "One cell of this glass. A learned potential (a NEP) made a melt of about 100 atoms at 1400 K. The DFT code then cooled it on r²SCAN+rVV10's own forces, from 1200 to 300 K at 14 K/ps under 0.3 GPa, at Γ, with large-core PAW datasets, a cutoff of 300 eV, a smearing of 0.15 eV, steps of 12 fs and a loose convergence of the electrons. It then relaxed the atoms and the volume at 0 K, with its usual datasets. One cell's values scatter about the glass's. The load was chosen to bring six trial glasses near their measured densities when a learned potential cooled them. So fast a quench leaves more disorder than a real glass has, and the composition may really crystallise or unmix. The DFT code calculated the cells in r²SCAN+rVV10 at Γ, without spin. A cell counts as relaxed if no force is over 0.15 eV/Å. A learned potential proposes how the ions follow a strain or a field, and directions in which it slides are pinned. That can leave one cell's modulus a fifth too high. The moduli are Voigt's averages, an upper bound. Neighbours are counted within 0.4 Å of the sum of their covalent radii but not across four-membered rings, and their means are over the atoms. The mean bond length averages each kind of bond's median. The formation energy is from the elements' crystals, in the same build and at the same cutoff but on their own k-meshes, with no correction. The electrons' responses are plain r²SCAN's. ε∞ and the Born charges are by perturbation theory, on a shifted 2×2×2 mesh. The spectrum is the DFT code's, of independent electrons on a 2×2×2 mesh, with the empty bands raised by HSE06's shift. Tauc's line is fitted where α is 100,000 to 400,000 per cm. The index is at 1550 nm, from that spectrum alone. The index leaves out the defects' absorption, below the Tauc gap or under 0.25 eV in r²SCAN. From that cut up to the foot of the range of Tauc's fit, or to 0.2 eV above the cut if that is higher, ε₂ is capped by a curve of Tauc's form, (1 − cut/E)², which is scaled to meet the spectrum there, so that ε₂ falls to zero with no step. That shape is a choice. The cut, and the share of ε₂ that the cap keeps, are the whole glass's. A nearly gapless cell's index can be a fifth from the others'. In plain r²SCAN this cell's gap is 0.73 eV at Γ, but 0.50 eV on the spectrum's mesh, so a gap at Γ overstates its band gap.", "check_against_measurements": "None of these values has been checked against measurements.", "atoms_in_the_cell": {"Sb": 14, "Te": 83}, "density_g_per_cm3": 5.707, "youngs_modulus_gpa": null, "mean_coordination": 2.351, "mean_bond_length_angstrom": 2.844, "formation_energy_ev_per_atom": 0.077, "static_dielectric_constant": 38.019, "refractive_index": 4.786, "tauc_gap_ev": 0.731, "bulk_modulus_gpa": null, "shear_modulus_gpa": null, "electronic_dielectric_constant": 18.817, "hse06_gap_between_levels_at_gamma_ev": 1.002, "failures": [], "structure_relaxed_by_dft": {"cubic_cell_side_angstrom": 15.294, "positions_angstrom": {"Sb": [[14.133, 12.019, 14.94], [14.946, 3.819, 4.568], [9.954, 14.206, 7.471], [7.155, 10.464, 4.226], [4.23, 2.231, 6.105], [8.992, 10.374, 13.244], [3.591, 6.61, 7.236], [6.001, 0.253, 14.089], [11.388, 5.427, 14.777], [9.558, 7.634, 2.091], [11.65, 4.218, 6.849], [7.81, 5.061, 4.645], [3.002, 14.333, 8.488], [9.884, 0.526, 11.929]], "Te": [[0.489, 14.005, 11.743], [8.423, 8.088, 11.652], [3.122, 10.185, 3.689], [4.771, 4.124, 8.177], [9.229, 12.339, 4.529], [4.154, 7.905, 11.565], [8.857, 6.514, 13.921], [1.645, 2.667, 8.671], [15.007, 12.247, 3.811], [8.88, 1.012, 5.768], [11.531, 10.912, 5.46], [4.21, 13.27, 1.321], [12.855, 9.434, 10.177], [1.465, 10.442, 9.596], [6.028, 8.137, 7.509], [7.219, 11.724, 7.939], [6.439, 1.67, 9.998], [6.508, 11.685, 13.12], [9.837, 10.995, 8.697], [7.998, 13.891, 0.632], [13.455, 3.91, 1.62], [12.331, 13.552, 6.044], [0.936, 1.988, 13.983], [5.253, 10.027, 15.059], [9.982, 12.149, 11.213], [14.344, 1.656, 9.068], [2.897, 10.689, 13.474], [7.988, 5.326, 1.806], [0.743, 14.547, 5.345], [12.815, 1.546, 0.378], [9.12, 0.695, 2.199], [11.669, 11.333, 0.869], [5.65, 0.16, 7.585], [10.449, 2.859, 4.412], [5.905, 9.946, 9.662], [13.283, 13.932, 13.022], [3.807, 4.394, 3.635], [14.957, 3.796, 12.384], [3.594, 13.524, 4.895], [3.232, 8.249, 1.673], [11.45, 0.155, 9.596], [2.255, 7.054, 9.789], [15.09, 14.118, 1.381], [15.168, 9.713, 11.699], [13.063, 5.947, 5.104], [0.773, 4.807, 7.136], [12.667, 15.01, 2.447], [12.214, 3.515, 12.733], [1.236, 8.959, 15.207], [13.261, 1.779, 6.516], [8.555, 3.153, 11.619], [9.031, 2.922, 8.739], [11.072, 5.938, 10.51], [1.559, 8.9, 5.59], [5.334, 6.629, 4.432], [4.095, 4.132, 0.217], [10.14, 6.931, 8.075], [9.9, 2.099, 15.226], [1.221, 3.907, 0.853], [3.96, 1.084, 11.712], [13.45, 5.249, 9.191], [14.191, 7.478, 1.275], [13.048, 7.548, 14.023], [6.185, 2.571, 4.074], [13.69, 7.909, 8.084], [5.702, 5.662, 12.006], [3.849, 11.96, 7.224], [7.722, 5.446, 8.174], [3.916, 13.623, 11.014], [7.855, 9.907, 1.474], [7.768, 14.42, 10.648], [15.015, 10.923, 6.33], [6.3, 13.234, 3.739], [12.975, 9.606, 2.832], [3.529, 4.101, 12.765], [1.445, 1.162, 3.488], [2.249, 13.207, 14.529], [4.191, 0.786, 0.902], [1.217, 5.904, 3.311], [7.128, 2.803, 14.441], [9.12, 7.943, 4.855], [0.147, 12.895, 9.17], [10.219, 13.414, 14.332]]}}, "notes_on_the_results": {"why_null": "Values of youngs_modulus_gpa, bulk_modulus_gpa and shear_modulus_gpa that aren't known to be sound are left out."}, "run_times": ["melt and quench on a learned NEP in LAMMPS, and an anneal on PET-MAD-S 1.6, of which only 4 hot melts are used here, 6 runs (97 to 104 atoms): 922 to 1,337 s each on 4 vCPUs (AMD EPYC).", "r²SCAN+rVV10 dynamics in the DFT code, for one of a quench's four stages, 16 runs (97 to 104 atoms): 2,025 to 8,297 s each on 16 vCPUs (AMD EPYC, Intel Xeon).", "r²SCAN+rVV10 relaxation, 4 runs (97 to 104 atoms): 133 to 480 s each on 8 vCPUs (AMD EPYC, Intel Xeon).", "r²SCAN+rVV10 elastic constants in the DFT code, with the ions' moves proposed by the learned potential PET-MAD-S 1.6, 4 runs (97 to 104 atoms): 183 to 618 s each on 16 vCPUs (AMD EPYC, Intel Xeon).", "r²SCAN optical spectrum and HSE06 levels in the DFT code, 4 runs (97 to 104 atoms): 208 to 455 s each on 16 vCPUs (Intel Xeon).", "r²SCAN response to a field in the DFT code, 3 runs (97 to 104 atoms): 420 to 1,910 s each on 16 vCPUs (AMD EPYC, Intel Xeon).", "r²SCAN+rVV10 force constants in the DFT code, along moves proposed by the learned potential PET-MAD-S 1.6, 3 runs (97 to 104 atoms): 126 to 205 s each on 16 vCPUs (AMD EPYC, Intel Xeon)."]}